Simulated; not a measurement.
{"formula": "O", "space_group": "Fmmm", "property": "altermagnetism and spin splitting", "method": {"name": "r²SCAN+rVV10", "program": "dft", "known_error": "Its classing of a given order agreed with a second analysis for all 137 antiferromagnets in our tests, so it is as sure as the calculated order and structure."}, "notes": ["These values belong to the calculated collinear order, which may well not be the real one, and another order would have others.", "The remaining notes are on the crystal's structure and ground state.", "Where the moments lie on non-metals, the gap in r²SCAN+rVV10 can be far narrower than a hybrid functional's.", "r²SCAN+rVV10 can choose the wrong magnetic order, or give one to a crystal that really has none."], "values": {"is_altermagnet": false, "largest_spin_moment_within_a_sphere_μB": 0.54}, "structure": {"cell": {"a": 3.349, "b": 4.435, "c": 7.37}, "sites": [["O", "8i", 0, 0, 0.0818]], "relaxed_in": "r²SCAN+rVV10", "starting_structure": "a calculated one from the Materials Project"}, "ground_state": {"method": "r²SCAN+rVV10", "program": "dft", "energy_above_hull_meV_per_atom": 0, "magnetic_order": "antiferromagnetic"}, "notes_on_the_results": {"notes": ["In the calculated order, spins are parallel out to 1.21 Å, and opposed in all of the O–O pairs at 2.78 Å and in all at 2.99 Å. The real crystal's pattern can be another.", "It isn't an altermagnet, since a translation takes one spin's atoms to the other's, which makes the two spins' bands the same at every k-point. None of the orders that were searched is one.", "The remaining notes are on the crystal's structure and ground state.", "The crystal's relaxation began in space group C2/m with 2 atoms in the primitive cell, and ended within 0.03 Å of the higher symmetry of space group Fmmm."]}}